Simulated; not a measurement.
{"formula": "CaTi2O5", "space_group": "C2", "property": "electronic permittivity and Born charges", "method": {"name": "HSE06 perturbation theory, with the ions held, on the structure from r²SCAN", "program": "dft", "known_error": "In our tests of HSE06 on 19 crystals without moments, the electronic permittivity was typically 2% from the measured one, and at worst 35% too low."}, "notes": ["The indices and the reflectance, at normal incidence, hold well below the gap and above the vibrations, and the polarisability is by Clausius and Mossotti's relation. A single permittivity is a mean over directions, and the single index and the reflectance follow from the mean electronic permittivity. The principal indices are listed lowest first, and the birefringence is their spread.", "Tensors have x along a and y in the plane of a and b, and a Born tensor is that of the atom at its site's listed position, with a row for each direction of the field. An element's sites are numbered in the structure's order.", "The remaining notes are on the crystal's structure and ground state.", "The gap in r²SCAN is typically 20 to 30% too narrow, by our tests."], "caution": "Some of these results are doubtful; see the notes after them.", "values": {"electronic_permittivity": 4.47, "refractive_index": 2.11, "principal_refractive_indices": [2.063, 2.086, 2.19], "birefringence": 0.127, "reflectance_below_the_gap": 0.128, "electronic_polarisability_Å3_per_formula_unit": 12.2, "electronic_permittivity_tensor": [[4.32, 0, 0.04], [0, 4.8, 0], [0.04, 0, 4.29]], "born_charges_e": [{"site": "Ca1", "mean": 2.76, "tensor": [[2.83, 0, 0.22], [0, 2.57, 0], [-0.18, 0, 2.87]]}, {"site": "Ca2", "mean": 2.6, "tensor": [[2.37, 0, -0.28], [0.04, 2.59, -0.02], [-0.16, 0, 2.85]]}, {"site": "Ti1", "mean": 5.99, "tensor": [[5.05, 0.13, -0.07], [0.08, 7.54, 0.11], [0.58, 0.27, 5.39]]}, {"site": "Ti2", "mean": 5.23, "tensor": [[5.03, 0.02, 0.07], [-0.02, 5.94, 0], [-0.11, 0, 4.71]]}, {"site": "Ti3", "mean": 4.71, "tensor": [[4.92, -0.02, 0.53], [0.01, 4.84, -0.03], [0.05, -0.02, 4.37]]}, {"site": "O1", "mean": -2.8, "tensor": [[-1.25, 0, -0.73], [0, -1.42, 0], [-0.9, 0, -5.72]]}, {"site": "O2", "mean": -3.06, "tensor": [[-1.53, -0.09, 0.05], [-0.04, -6.23, -0.08], [-0.08, -0.2, -1.41]]}, {"site": "O3", "mean": -2.74, "tensor": [[-4.91, 0.06, 0.61], [0.11, -1.6, -0.07], [0.74, -0.03, -1.72]]}, {"site": "O4", "mean": -2.45, "tensor": [[-3.18, 0.01, 0.04], [-0.01, -1.31, 0.01], [0.19, 0.02, -2.87]]}, {"site": "O5", "mean": -2.44, "tensor": [[-2.57, 0.06, -0.55], [0.07, -1.68, 0.02], [-0.7, 0, -3.07]]}, {"site": "O6", "mean": -2.86, "tensor": [[-2.31, 0, 0.3], [-0.01, -4.97, 0], [0.33, 0, -1.29]]}, {"site": "O7", "mean": -2.28, "tensor": [[-1.6, 0, -0.36], [0, -1.7, 0.01], [-0.31, 0, -3.55]]}, {"site": "O8", "mean": -2.69, "tensor": [[-2.07, 0.01, -0.07], [-0.01, -4.01, 0], [0.02, 0.01, -1.99]]}]}, "structure": {"cell": {"a": 16.836, "b": 3.795, "c": 9.074, "beta": 100.66}, "sites": [["Ca", "2a", 0, 0, 0], ["Ca", "4c", 0.1613, 0.9964, 0.5229], ["Ti", "4c", 0.0404, 0.5142, 0.7061], ["Ti", "4c", 0.1551, 0.494, 0.1916], ["Ti", "4c", 0.2075, 0.4923, 0.8706], ["O", "2b", 0, 0.494, 0.5], ["O", "4c", 0.0448, 0.993, 0.7195], ["O", "4c", 0.0447, 0.4928, 0.1776], ["O", "4c", 0.1135, 0.4931, 0.9359], ["O", "4c", 0.1568, 0.4947, 0.6751], ["O", "4c", 0.1696, 0.9937, 0.1654], ["O", "4c", 0.1956, 0.4951, 0.3889], ["O", "4c", 0.2376, 0.993, 0.8936]], "relaxed_in": "r²SCAN", "starting_structure": "a guess, made by putting other elements into another crystal's structure, and relaxing or resizing it with learned potentials"}, "ground_state": {"method": "r²SCAN", "program": "dft", "energy_above_hull_meV_per_atom": 44, "magnetic_order": "none"}, "notes_on_the_results": {"notes": ["The structure's stability wasn't tested in HSE06. In r²SCAN a vibration at Γ is imaginary, at 82i cm⁻¹.", "The remaining notes are on the crystal's structure and ground state.", "The crystal lies 44 meV per atom above another structure of this formula, one built by analogy with a form of CaGe₂O₅, in space group Pbam."]}, "run_times": {"this_property": ["HSE06 single point (24 atoms, 10 k-points): 14 s on 16 vCPUs (AMD EPYC).", "HSE06 DFPT permittivity and Born charges with their ground state (24 atoms, 10 k-points, further k-points of its own for the field's response): 1.9 min on 16 vCPUs (AMD EPYC).", "Together these used 34 vCPU-minutes."]}}